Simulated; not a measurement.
{"property": "XPS core-level shifts at a defect", "host": "zinc-blende GaAs", "formula": "GaAs", "space_group": "F-43m", "defect": "Mg on a site of Ga next to a vacancy of As", "symbol": "Mg_Ga–v_As(+2)", "charge": 2, "series": ["Core-level shifts of Mg in zinc-blende GaAs", "Core-level shifts of the host's atoms around a guest on a site of Ga next to a vacancy of As in zinc-blende GaAs"], "method": "Every value is calculated by DFT, and not measured, in the plane-wave PAW program VASP 6.6.1. The cell has 216 sites, on a lattice from r²SCAN in our DFT code, with one mean-value k-point, a cutoff of 410 eV, a finer grid for the density than usual and the PAW files As_GW, Ga_GW and Mg_GW. The Ga that gets a hole has Ga_d_GW instead, whose d shell is in the valence, both with the hole and without, but not in the relaxation or the table of atoms. The start is the lowest state of this charge in an earlier search of many sites, shapes and spins, in r²SCAN and HSE06. Its relaxation is in the meta-GGA r²SCAN, as a closed shell. That state's bonds, charges and core levels are used to choose at most three atoms, within 5.5 Å of the defect. On that structure, r²SCAN, the screened hybrid HSE06 and the GGA PBEsol give each one's binding energy as the difference of two total energies (ΔSCF), without and with a whole core hole. Its electron leaves the cell, the valence electrons relax, and the atoms and the other core electrons are held. The hole has no spin, and there is no spin–orbit coupling. Such an energy holds a constant of the PAW file, so only its shift is given, from a reference in the same supercell. Our own code aligns each cell with the perfect one by its far atoms' core levels, and takes out the potential of a charged defect's images, as Kumagai and Oba's point charges (Phys. Rev. B 89, 195205) in the crystal's calculated static permittivity. Bader charges are from critic2, with the smooth valence density summed in the whole density's basins, so they can differ from all-electron ones. The warm-ups start from neutral atoms' density, which in a charged cell draws a harmless warning from VASP's mixer (BRMIX).", "definitions": "A positive shift is to a higher binding energy. It's that between two peaks of one sample, with one Fermi level, in the limit of few defects. A defect that moves the Fermi level also moves all the peaks together, which isn't counted. A charged defect's own potential is counted, with no screening by free carriers or by a nearby defect of the other sign. The initial-state part is from the Kohn–Sham core level in the ground state, and the screening part is the rest, which is negative where the electrons screen the hole better than at the reference. The final state is the one that an SCF with a closed shell reached, and there are no satellites, widths or intensities. Few atoms lie beside a dilute defect, so a shift doesn't show that its peak could be seen. A small v is a vacancy.", "lab_check": "This method missed its lab check, whose mark was a mean miss of 25%. On 36 shifts of a host's atom with one or two known bonds changed, r²SCAN's mean miss was 0.63 eV, or 56% of the measured shifts' mean size (59% in HSE06 and 52% in PBEsol). Of the 34 that were measured at 0.3 eV or more, it gave 33 the right sign and 1 almost no shift, but it gave the smaller shift of Si–H in silicon the wrong sign. All are lines of O, C, Si, Ge or As, so no metal's line was checked, and none was measured at a lone defect in a bulk crystal. They are of the same bond at a surface, at an interface or in a film, where its strain, screening and charge differ. Our shift was too large in 13 of the 14 where our defect was charged (mostly O–H), and too small in 15 of the 22 where it was neutral. On 6 shifts between two forms of a guest, mostly in heavily doped or implanted samples, r²SCAN's mean miss was 2.55 eV (89%), with every sign right. Most of that miss is from two shifts in SiO₂ between forms of opposite charge, which it made about 2.5 times too large.", "known_error": "In our tests in r²SCAN, a cell about twice as large moved 35 shifts at 16 charged defects by a mean 0.02 eV (1.5% of their mean size) and at most 0.08, and 12 shifts at 6 neutral ones by a mean 0.04 eV (6%) and at most 0.15, at a deep defect in silicon. A cutoff of 600 eV with harder PAW files for the light elements moved 20 shifts by a mean 0.01 eV (0.7%). Like atoms' core levels in the perfect cells differ by up to 0.04 eV, and mostly by under 0.01, so a shift of under 0.1 eV means little. Searching 61 defects again, with three times the random moves, found a lower state at 7 of their 183 stable charges (4%).", "notes": ["With one k-point, atoms that should be alike beside a deep defect in silicon can differ in their places and shifts, and the most shifted of them is the one given. This host's narrow gap probably gives it the same error.", "In our test on one pair of gas molecules, the frozen core of this PAW file for Mg made the Mg 2p shift 13% larger than all-electron ΔSCF's in PySCF.", "This PAW file for As freezes the shallow 3d shell that holds the hole, which can put its shifts off, above all beside O or F. "], "lines": [{"line": "Mg 2p", "atom": "Mg1", "which": "the defect's own Mg", "neighbours_in_r²SCAN": "3 As at 2.49 Å", "Bader_charge_in_r²SCAN_e": 1.5, "against": "the line of Mg_Ga(-1) in the same crystal", "shift_eV": {"r²SCAN": 1.44, "HSE06": 1.49, "PBEsol": 1.39}, "agreement_between_methods": "The three methods agree on the sign. They span 0.10 eV, or 7% of their mean size.", "parts_in_r²SCAN_eV": {"initial_state": 1.39, "screening": 0.05}, "alignment_and_images_included_in_r²SCAN_eV": 0.46, "reference_sites_in_r²SCAN": [{"neighbours": "4 As at 2.54 Å", "Bader_charge_e": 1.53}]}, {"line": "As 3d", "atom": "As3", "which": "the As whose bonds the defect changes most, or one of several such, which is on or near a site of its own, 2.5 Å from the nearest part of the defect", "neighbours_in_r²SCAN": "3 Ga at 2.42 to 2.45 Å and 1 Mg at 2.49 Å", "Bader_charge_in_r²SCAN_e": -0.99, "against": "the line of As in the perfect crystal", "shift_eV": {"r²SCAN": 0.02, "HSE06": 0.02, "PBEsol": 0.03}, "agreement_between_methods": "The three methods agree that it's within 0.1 eV of zero. They span 0.01 eV.", "parts_in_r²SCAN_eV": {"initial_state": -0.06, "screening": 0.08}, "alignment_and_images_included_in_r²SCAN_eV": 0.28, "reference_sites_in_r²SCAN": [{"neighbours": "4 Ga at 2.45 Å", "Bader_charge_e": -0.67}]}, {"line": "Ga 2p", "atom": "Ga6", "which": "the Ga whose bonds the defect changes most, or one of several such, which is on or near a site of its own, 3.0 Å from the nearest part of the defect", "neighbours_in_r²SCAN": "3 As at 2.39 to 2.40 Å", "Bader_charge_in_r²SCAN_e": 0.6, "against": "the line of Ga in the perfect crystal", "note": "With the hole the lowest empty level lies only 0.19 eV in PBEsol above the highest filled one, at this k-point. So some charge may have fallen towards that hole, or another final state may lie close by, and this shift is less sure.", "shift_eV": {"r²SCAN": 0.93, "HSE06": 1.05, "PBEsol": 0.83}, "agreement_between_methods": "The three methods agree on the sign. They span 0.22 eV, or 23% of their mean size.", "parts_in_r²SCAN_eV": {"initial_state": 1.05, "screening": -0.12}, "alignment_and_images_included_in_r²SCAN_eV": 0.28, "reference_sites_in_r²SCAN": [{"neighbours": "4 As at 2.45 Å", "Bader_charge_e": 0.67}]}], "structure_in_r²SCAN": {"shape": "One Mg lies 0.31 Å from a 4-fold site of Ga, with 3 As at 2.49 Å. A 4-fold site of As is empty, 2.77 Å from the Mg.", "largest_force_eV_per_Å": 0.02, "triplet_above_the_closed_shell_at_this_structure_and_k_point_eV": 0.9, "nearest_and_most_shifted_atoms": {"columns": "atom, x, y and z (Å from the defect's middle), Bader charge (e), and initial-state shift (eV; As 3d, Ga 2p and Mg 2p) from its own site in the perfect crystal, or for one of the defect's own atoms from its reference. The initial-state shifts of Ga are rough here, with the d shell frozen, which has moved them by up to 0.6 eV, or more than their size", "rows": ["Mg1 0.799 -0.798 0.799 +1.50 +1.39", "As2 2.083 -2.082 -0.909 -0.99 -0.06", "As3 -0.908 -2.083 2.082 -0.99 -0.06", "As4 2.083 0.908 2.083 -0.99 -0.06", "Ga5 -2.519 2.519 0.952 +0.60 +1.10", "Ga6 0.953 2.519 -2.520 +0.60 +1.10", "Ga7 -2.520 -0.952 -2.520 +0.60 +1.10", "Ga8 3.459 -3.459 0.583 +0.67 +0.25", "Ga9 0.583 -3.459 3.459 +0.67 +0.25", "Ga10 3.460 -0.583 3.459 +0.67 +0.25", "As11 -0.826 3.653 -3.653 -0.66 +0.63", "As12 -3.653 3.653 -0.826 -0.66 +0.63", "As13 -3.654 0.826 -3.653 -0.66 +0.63", "As14 -0.749 3.663 2.081 -0.65 +0.59", "As15 2.082 3.664 -0.750 -0.65 +0.59", "As16 -0.750 -2.082 -3.664 -0.65 +0.59", "As17 2.082 0.750 -3.665 -0.65 +0.59"]}, "references": {"Mg_Ga(-1)": "One Mg lies on a 4-fold site of Ga, with 4 As at 2.54 Å."}, "primitive_cell_Å": ["2.8340 -2.8341 0.0000", "-2.8340 0.0000 -2.8340", "2.8340 2.8341 0.0000"], "supercell_matrix": [[3, 6, 3], [3, 0, 3], [3, 0, -3]], "nearest_image_Å": 17}, "run_times": ["r²SCAN relaxation in VASP, with core levels and a triplet's single point, 2 runs (215 to 216 atoms): 1,041 to 1,184 s each on 16 vCPUs (AMD EPYC, Intel Xeon).", "r²SCAN relaxation of the perfect cell in VASP, with core levels (216 atoms): 655 s on 16 vCPUs (AMD EPYC).", "r²SCAN single point in VASP, and its Bader charges in critic2, 3 runs (215 to 216 atoms): 976 to 1,055 s each on 16 vCPUs (AMD EPYC, Intel Xeon).", "r²SCAN single points without a core hole and with each, in VASP, from a semilocal warm-up, 5 runs (215 to 216 atoms): 730 to 1,416 s each on 16 vCPUs (AMD EPYC, Intel Xeon).", "HSE06 single point without a core hole, in VASP, from a semilocal warm-up, 5 runs (215 to 216 atoms): 1,531 to 2,932 s each on 16 vCPUs (AMD EPYC).", "HSE06 single point with a core hole, in VASP, from a semilocal warm-up, 6 runs (215 to 216 atoms): 1,613 to 2,893 s each on 16 vCPUs (AMD EPYC, Intel Xeon).", "PBEsol single points without a core hole and with each, in VASP, from a semilocal warm-up, 5 runs (215 to 216 atoms): 366 to 1,045 s each on 16 vCPUs (AMD EPYC).", "PBEsol single point without a core hole, in VASP, from a semilocal warm-up (216 atoms): 140 s on 16 vCPUs (Intel Xeon)."]}